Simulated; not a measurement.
{"formula": "SrSi2O5", "space_group": "Cmce", "property": "electric field gradients and quadrupole couplings", "method": {"name": "r²SCAN", "program": "dft", "known_error": "In our tests on 74 crystals, 83 quadrupole couplings of various elements lay typically 10% from the measured ones, and within 25% four times in five, though small ones can be far off."}, "notes": ["The gradients are for atoms at rest. Vzz is the tensor's principal value of largest size. A coupling is the size of eQVzz/h, for the isotope's tabulated quadrupole moment Q (Stone, IAEA, INDC(NDS)-0833, 2021). A site's number counts its element's sites in the structure's order.", "The remaining notes are on the crystal's structure and ground state.", "The gap in r²SCAN is typically 20 to 30% too narrow, by our tests."], "caution": "Some of these results are doubtful; see the notes after them.", "structure": {"cell": {"a": 5.242, "b": 9.291, "c": 13.469}, "sites": [["Sr", "8f", 0, 0.1592, 0.0836], ["Si", "8f", 0, 0.0079, 0.6381], ["Si", "8f", 0, 0.1763, 0.8172], ["O", "8e", 0.25, 0.2516, 0.25], ["O", "8f", 0, 0.0143, 0.757], ["O", "8f", 0, 0.1627, 0.3977], ["O", "16g", 0.2455, 0.0923, 0.9065]], "relaxed_in": "r²SCAN", "starting_structure": "a measured one from the Crystallography Open Database"}, "values": {"sites": {"Sr": {"Vzz_1e21_V_per_m2": 2.6, "asymmetry": 0.51, "isotope": "87Sr", "quadrupole_coupling_size_MHz": 19.2, "highest_NQR_line_MHz": 3.13}, "Si1": {"Vzz_1e21_V_per_m2": -0.73, "asymmetry": 0.11}, "Si2": {"Vzz_1e21_V_per_m2": 1.9, "asymmetry": 0.03}, "O1": {"Vzz_1e21_V_per_m2": 9.26, "asymmetry": 0.2, "Vzz_axis": "at 23° to its shortest bond (to Si)", "isotope": "17O", "quadrupole_coupling_size_MHz": 5.73, "highest_NQR_line_MHz": 1.71}, "O2": {"Vzz_1e21_V_per_m2": -8.13, "asymmetry": 0.99, "isotope": "17O", "quadrupole_coupling_size_MHz": 5.03, "highest_NQR_line_MHz": 1.33}, "O3": {"Vzz_1e21_V_per_m2": 8.49, "asymmetry": 0.1, "Vzz_axis": "at 23° to its shortest bond (to Si)", "isotope": "17O", "quadrupole_coupling_size_MHz": 5.25, "highest_NQR_line_MHz": 1.57}, "O4": {"Vzz_1e21_V_per_m2": 7.47, "asymmetry": 0.22, "Vzz_axis": "at 24° to its shortest bond (to Si)", "isotope": "17O", "quadrupole_coupling_size_MHz": 4.63, "highest_NQR_line_MHz": 1.37}}}, "ground_state": {"method": "r²SCAN", "program": "dft", "energy_above_hull_meV_per_atom": 117, "magnetic_order": "none"}, "notes_on_the_results": {"notes": ["By Löwdin's projections, O1's p orbital along the axis of Vzz holds 1.56 electrons, and the two across it 1.79 each on average; O2's p orbital along the axis of Vzz holds 1.83 electrons, and the two across it 1.66 each on average; O3's p orbital along the axis of Vzz holds 1.57 electrons, and the two across it 1.77 each on average. These counts move charge from anions to cations, so they compare only between sites with like neighbours, and to about 0.03 electron. They can explain a change of tens of percent in a gradient, but no smaller one.", "Where the asymmetry is near 1, Vzz's sign and axis say little.", "The remaining notes are on the crystal's structure and ground state.", "Learned potentials relaxed some other structures of this formula and put them higher, and DFT didn't calculate them, so one may still be lower."]}, "run_times": {"this_property": ["r²SCAN single point with electric field gradients (32 atoms, 147 k-points): 6 s on 16 vCPUs (AMD EPYC).", "r²SCAN single point (32 atoms, 147 k-points): 14 s on 16 vCPUs (AMD EPYC).", "Together these used 5.3 vCPU-minutes."]}}